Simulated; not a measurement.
{"formula": "Ca3Cu2Zn2As4", "space_group": "P-3m1", "property": "point defect", "of": {"defect": "Zn vacancy"}, "method": {"name": "HSE06 supercell at one k-point, with the atoms held where r²SCAN left them after a search in PBEsol, and corrected for its size", "program": "VASP 6.6.1, with our DFT code for the band gap and the permittivities, and pydefect 0.10.1 for the correction"}, "notes": ["Charges from +2 to −2 were calculated, in a supercell of 77 atoms whose images lie 11.0 Å apart. There, at one mean-value k-point, away from Γ, VASP relaxed 15 defect structures with PBEsol, and then, with r²SCAN, the best at each charge that the defect held. A relaxation stops, often at its first step in the second functional, once it is predicted to gain under 4 meV more in the first or 8 meV in the second, and that gain is counted. One that runs out of steps may have up to 50 meV left. The size correction (after Kumagai and Oba) uses a static permittivity of 17 to 21 by axis, from our DFT code's perturbation theory with r²SCAN. That functional gives this crystal a direct gap of only 0.21 eV, so the permittivity is a rough one, from a coarse k-mesh that avoids the points of high symmetry.", "At a charge of 0 or above, the vacancy's holes can bond the anions around it in many ways. So further starting structures brought those anions together, or moved one towards the empty site. The most promising new structures, if any, were also relaxed in r²SCAN, and count where it finds them clearly lower. A still lower one isn't ruled out.", "A shallow level's depth isn't the hybrid's own, since the model takes its mass and permittivity from the study in r²SCAN."], "caution": "Some of these results are doubtful; see the notes after them.", "values": {"host_band_gap_eV": 0.67, "stable_charges": [0, -1, -2], "transition_levels": [{"charges": "0/-1", "above_valence_band_eV": 0.0, "below_conduction_band_eV": 0.67, "kind": "shallow acceptor"}, {"charges": "-1/-2", "above_valence_band_eV": 0.04, "below_conduction_band_eV": 0.63, "kind": "shallow acceptor"}]}, "structure": {"cell": {"a": 4.155, "c": 14.911}, "sites": [["Ca", "1a", 0, 0, 0], ["Ca", "2c", 0, 0, 0.2661], ["Cu", "2d", "1/3", "2/3", 0.1347], ["Zn", "2d", "1/3", "2/3", 0.5616], ["As", "2d", "1/3", "2/3", 0.3876], ["As", "2d", "1/3", "2/3", 0.8669]], "relaxed_in": "r²SCAN", "starting_structure": "a calculated one from the Open Quantum Materials Database"}, "ground_state": {"method": "r²SCAN", "program": "our DFT code", "energy_above_hull_meV_per_atom": 0, "magnetic_order": "none"}, "notes_on_the_results": {"notes": ["VASP then ran HSE06 on two of the defect's structures and on the perfect cell, with the atoms held. Those are the states that were stable in r²SCAN or might become so, and the hybrid hasn't tested any other charge. The valence-band top is the perfect cell's highest level, moved by r²SCAN's step from its k-point to the true top, and the gap of 0.7 eV is HSE06's by our DFT code.", "As the Fermi level rises through the gap, the defect's charge goes from 0 to −1, then −2. (0/−1) is shallow: no deeper state of its hole was found, and a hydrogen-like model with a calculated band mass of 0.25 free-electron masses binds it by under 0.01 eV. (−1/−2) is shallow: no deeper state of its hole was found, and a hydrogen-like model with a calculated band mass of 0.25 free-electron masses binds it by roughly 0.039 eV. No positive state was found to be stable in the gap.", "Counting from the valence-band top, the study from r²SCAN's energies, in the same gap, has (0/−1) shallow, under 0.01 eV from the valence-band top by a hydrogen-like model; (−1/−2) shallow, about 0.039 eV from the valence-band top by a hydrogen-like model.", "At a charge of −2, its 4 nearest As (at first 2.52 to 2.59 Å away) move about 0.05 Å outwards, and its 3 nearest Zn (at first 3.02 Å away) move about 0.2 Å inwards.", "In HSE06 some of the charge is in a band at a charge of −1, so that state is left out.", "These further numbers aren't settled. A state at a charge of −1 isn't counted, since some of the charge is in a band. If it is counted, then by HSE06's own states, at −1 and −2, (−1/−2) lies 0.24 eV inside the valence band. The energy of so spread a hole depends on the cell. At its one k-point, the perfect crystal's highest filled level lies 0.50 eV below the valence-band top, and the hole gains up to 0.08 eV by exchange with itself.", "The remaining notes are on the crystal's structure and ground state.", "In r²SCAN, a gap as narrow as this crystal's is often half the real one, or less."], "on_the_method": {"known_error": "This sort of defect wasn't checked systematically, but donors' levels deeper than 0.1 eV were 0.3 eV from measured ones on average, and anion vacancies' 0.5 eV."}}, "run_times": {"this_property": ["Our DFT code, r²SCAN single point (11 atoms, 72 k-points): 8 s on 4 vCPUs (AMD EPYC).", "Our DFT code, HSE06 single point with band energies, 3 runs (11 atoms, 98 k-points): from 69 s (bands at 1 k-point) to 2.2 min (bands at 4 k-points) on 16 vCPUs (AMD EPYC), summing to 4.7 min.", "Our DFT code, r²SCAN single point with band energies (11 atoms, 98 k-points, bands at 4 k-points): 7 s on 4 vCPUs (AMD EPYC).", "Our DFT code, r²SCAN DFPT permittivity and Born charges with their ground state (11 atoms, 54 k-points): 3.0 min on 16 vCPUs (AMD EPYC).", "Our DFT code, r²SCAN DFPT Γ-point phonons with their ground state (11 atoms, 54 k-points): 8.1 min on 16 vCPUs (AMD EPYC).", "pydefect, finite-size charge corrections, 12 runs: 2 to 3 s each on 4 vCPUs (AMD EPYC), summing to 30 s.", "Its runs, timed or not, include those on the perfect crystal, and the semilocal search for the defect's structures."]}}